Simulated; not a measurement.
{"material": "amorphous P₀.₆Zr₀.₄O₂.₃ on 4H-SiC", "family": "amorphous insulators on GaN and silicon carbide", "design": {"channel": "4H-SiC", "host": "P", "guest": "Zr", "share": 0.4, "nitrogen": 0}, "what": "one periodic stack of amorphous P₀.₆Zr₀.₄O₂.₃ and 4H-SiC(0001), with two interfaces", "formula": "Zr12C120H24O81P18Si120", "method": "Quenched from the melt with the learned potential PET-MAD, and partly relaxed in r²SCAN with the channel's inner planes held. The barriers use this stack's line-up, HSE06 edges for the channel, and dielectric-dependent PBE0 edges for the vibrating glass. The channel is two mirrored halves, whose backs are capped with hydrogen and face each other across a gap.", "check_against_measurements": {"summary": "Barriers for holes were compared with 18 photoemission values from three groups, mostly of simple oxides on GaN. A change of insulator within one group's values was 0.63 eV off, against 1.03 eV for predicting no change, but among the metal oxides alone it was hardly better than predicting no change. Barriers for electrons failed the same check (1.6 eV off, no better than no change), and oxynitrides, the interface's own dipole and the other properties are unchecked.", "properties": {"barrier for holes": {"bar": "missed, with an error in a change of 0.63 eV, where 0.5 was allowed and predicting no change gives 1.03", "least_change_taken_as_resolved": "0.65 eV"}}, "failed": {"barrier for electrons": "an error in a change of 1.63 eV, against a bar of 0.50 and 1.60 for predicting no change"}}, "known_limit": "Against 12 measured cases on GaN and SiC, ten of this method's conduction edges were within about 0.8 eV, as often high as low. MgO's was about 3 eV too low, and that of an oxide of Al and Ti 1.5 eV too high. So a change in the barrier for electrons between insulators was no better than predicting none.", "caveats": ["By our own rule, a cell is partly crystallised if its cations' strongest Bragg peak is over half a perfect crystal's. Glassy ones have 0.15 to 0.4 of it, and some lie between.", "The hybrid's gaps of these glasses can miss those of real films by about 2 eV either way. Silica's is 9.9 eV against a measured 8.9 (Afanas'ev and Stesmans, 2000), and MgO's barriers on GaN are 2.3 eV for holes and 0.1 for electrons, against a measured 1.2 and 2.8 (Supardan and colleagues, 2019)."], "quench_ps": 13.8, "partly_crystallised": false, "strongest_bragg_peak_of_the_cations": 0.219, "barriers_ev": {"electrons": 1.182, "holes": 3.258}, "r2scan_gap_at_one_k_point_ev": 1.899, "largest_force_left_ev_angstrom": 0.726, "structure_from_learned_potential": {"lattice_angstrom": [[9.228, 5.328, 0.0], [-9.228, 5.328, 0.0], [0.0, 0.0, 45.617]], "sites_fractional": [["Si", 0.0014, 0.5051, 0.5982], ["Si", 0.1693, 0.84, 0.6038], ["Si", 0.9988, 0.0049, 0.6011], ["Si", 0.1654, 0.327, 0.6006], ["Si", 0.3215, 0.6588, 0.601], ["Si", 0.3295, 0.1664, 0.602], ["Si", 0.4959, 0.5027, 0.5979], ["Si", 0.6658, 0.8349, 0.6011], ["Si", 0.4992, 0.9987, 0.6034], ["Si", 0.6675, 0.338, 0.601], ["Si", 0.8306, 0.6658, 0.6006], ["Si", 0.8331, 0.1677, 0.6018], ["C", 0.1662, 0.6721, 0.5863], ["C", 0.3354, 0.0022, 0.5882], ["C", 0.1662, 0.1648, 0.5853], ["C", 0.3284, 0.4987, 0.5859], ["C", 0.4938, 0.8288, 0.5884], ["C", 0.4993, 0.3351, 0.5876], ["C", 0.6664, 0.6684, 0.5865], ["C", 0.8308, 0.0015, 0.5865], ["C", 0.6652, 0.1686, 0.5883], ["C", 0.8326, 0.5013, 0.5863], ["C", 0.9985, 0.8337, 0.5887], ["C", 0.9994, 0.3346, 0.5875], ["Si", 0.1674, 0.6686, 0.5455], ["Si", 0.3335, 0.0001, 0.5466], ["Si", 0.1666, 0.166, 0.5453], ["Si", 0.3321, 0.4998, 0.5451], ["Si", 0.4983, 0.8324, 0.5465], ["Si", 0.4994, 0.3328, 0.5458], ["Si", 0.6672, 0.6677, 0.5454], ["Si", 0.8331, 0.0006, 0.5458], ["Si", 0.666, 0.1667, 0.5464], ["Si", 0.8331, 0.5001, 0.5452], ["Si", 0.0002, 0.8336, 0.5466], ["Si", 0.9997, 0.3328, 0.5459], ["C", 0.1667, 0.5, 0.5319], ["C", 0.3333, 0.8333, 0.5319], ["C", 0.1667, 1.0, 0.5319], ["C", 0.3333, 0.3333, 0.5319], ["C", 0.5, 0.6667, 0.5319], ["C", 0.5, 0.1667, 0.5319], ["C", 0.6667, 0.5, 0.5319], ["C", 0.8333, 0.8333, 0.5319], ["C", 0.6667, 1.0, 0.5319], ["C", 0.8333, 0.3333, 0.5319], ["C", 0.0, 0.6667, 0.5319], ["C", 0.0, 0.1667, 0.5319], ["Si", 0.1667, 0.5, 0.4904], ["Si", 0.3333, 0.8333, 0.4904], ["Si", 0.1667, 1.0, 0.4904], ["Si", 0.3333, 0.3333, 0.4904], ["Si", 0.5, 0.6667, 0.4904], ["Si", 0.5, 0.1667, 0.4904], ["Si", 0.6667, 0.5, 0.4904], ["Si", 0.8333, 0.8333, 0.4904], ["Si", 0.6667, 1.0, 0.4904], ["Si", 0.8333, 0.3333, 0.4904], ["Si", 0.0, 0.6667, 0.4904], ["Si", 0.0, 0.1667, 0.4904], ["C", 0.1667, 0.6667, 0.4765], ["C", 0.3333, 0.0, 0.4765], ["C", 0.1667, 0.1667, 0.4765], ["C", 0.3333, 0.5, 0.4765], ["C", 0.5, 0.8333, 0.4765], ["C", 0.5, 0.3333, 0.4765], ["C", 0.6667, 0.6667, 0.4765], ["C", 0.8333, 0.0, 0.4765], ["C", 0.6667, 0.1667, 0.4765], ["C", 0.8333, 0.5, 0.4765], ["C", 0.0, 0.8333, 0.4765], ["C", 0.0, 0.3333, 0.4765], ["Si", 0.1667, 0.6667, 0.4351], ["Si", 0.3333, 0.0, 0.4351], ["Si", 0.1667, 0.1667, 0.4351], ["Si", 0.3333, 0.5, 0.4351], ["Si", 0.5, 0.8333, 0.4351], ["Si", 0.5, 0.3333, 0.4351], ["Si", 0.6667, 0.6667, 0.4351], ["Si", 0.8333, 0.0, 0.4351], ["Si", 0.6667, 0.1667, 0.4351], ["Si", 0.8333, 0.5, 0.4351], ["Si", 0.0, 0.8333, 0.4351], ["Si", 0.0, 0.3333, 0.4351], ["C", 1.0, 0.5, 0.4215], ["C", 0.1667, 0.8333, 0.4215], ["C", 0.0, 0.0, 0.4215], ["C", 0.1667, 0.3333, 0.4215], ["C", 0.3333, 0.6667, 0.4215], ["C", 0.3333, 0.1667, 0.4215], ["C", 0.5, 0.5, 0.4215], ["C", 0.6667, 0.8333, 0.4215], ["C", 0.5, 1.0, 0.4215], ["C", 0.6667, 0.3333, 0.4215], ["C", 0.8333, 0.6667, 0.4215], ["C", 0.8333, 0.1667, 0.4215], ["Si", 1.0, 0.5, 0.38], ["Si", 0.1667, 0.8333, 0.38], ["Si", 0.0, 0.0, 0.38], ["Si", 0.1667, 0.3333, 0.38], ["Si", 0.3333, 0.6667, 0.38], ["Si", 0.3333, 0.1667, 0.38], ["Si", 0.5, 0.5, 0.38], ["Si", 0.6667, 0.8333, 0.38], ["Si", 0.5, 1.0, 0.38], ["Si", 0.6667, 0.3333, 0.38], ["Si", 0.8333, 0.6667, 0.38], ["Si", 0.8333, 0.1667, 0.38], ["C", 0.1667, 0.6667, 0.3661], ["C", 0.3333, 0.0, 0.3661], ["C", 0.1667, 0.1667, 0.3661], ["C", 0.3333, 0.5, 0.3661], ["C", 0.5, 0.8333, 0.3661], ["C", 0.5, 0.3333, 0.3661], ["C", 0.6667, 0.6667, 0.3661], ["C", 0.8333, 0.0, 0.3661], ["C", 0.6667, 0.1667, 0.3661], ["C", 0.8333, 0.5, 0.3661], ["C", 0.0, 0.8333, 0.3661], ["C", 0.0, 0.3333, 0.3661], ["H", 0.1667, 0.6667, 0.3427], ["H", 0.3333, 0.0, 0.3427], ["H", 0.1667, 0.1667, 0.3427], ["H", 0.3333, 0.5, 0.3427], ["H", 0.5, 0.8333, 0.3427], ["H", 0.5, 0.3333, 0.3427], ["H", 0.6667, 0.6667, 0.3427], ["H", 0.8333, 0.0, 0.3427], ["H", 0.6667, 0.1667, 0.3427], ["H", 0.8333, 0.5, 0.3427], ["H", 0.0, 0.8333, 0.3427], ["H", 0.0, 0.3333, 0.3427], ["Si", 0.9943, 0.5048, 0.998], ["Si", 0.1687, 0.8376, 0.9994], ["Si", 0.002, 0.0062, 0.998], ["Si", 0.1651, 0.3342, 0.0021], ["Si", 0.3319, 0.6694, 0.0002], ["Si", 0.3408, 0.1732, 0.0], ["Si", 0.5006, 0.5031, 0.0003], ["Si", 0.6671, 0.8393, 0.9984], ["Si", 0.4995, 0.0028, 0.0004], ["Si", 0.6709, 0.3374, 0.0015], ["Si", 0.8312, 0.6661, 0.9984], ["Si", 0.837, 0.1749, 0.9999], ["C", 0.1653, 0.6691, 0.0134], ["C", 0.334, 0.0043, 0.0144], ["C", 0.1696, 0.168, 0.0139], ["C", 0.3332, 0.5028, 0.0144], ["C", 0.5007, 0.8352, 0.0137], ["C", 0.5029, 0.3383, 0.0146], ["C", 0.6673, 0.6723, 0.0128], ["C", 0.8341, 0.0035, 0.013], ["C", 0.6674, 0.168, 0.0143], ["C", 0.8332, 0.5049, 0.0152], ["C", 0.9991, 0.8364, 0.0119], ["C", 0.0011, 0.3403, 0.0144], ["Si", 0.1659, 0.6666, 0.0546], ["Si", 0.3333, 0.0008, 0.0551], ["Si", 0.1671, 0.1661, 0.055], ["Si", 0.3333, 0.5007, 0.0553], ["Si", 0.5005, 0.8335, 0.0549], ["Si", 0.5004, 0.3341, 0.0553], ["Si", 0.6671, 0.668, 0.0545], ["Si", 0.8333, 0.0002, 0.0545], ["Si", 0.667, 0.1667, 0.0551], ["Si", 0.8338, 0.5013, 0.0553], ["Si", 0.9996, 0.8337, 0.054], ["Si", 0.9999, 0.3351, 0.0551], ["C", 0.1667, 0.5, 0.0689], ["C", 0.3333, 0.8333, 0.0689], ["C", 0.1667, 1.0, 0.0689], ["C", 0.3333, 0.3333, 0.0689], ["C", 0.5, 0.6667, 0.0689], ["C", 0.5, 0.1667, 0.0689], ["C", 0.6667, 0.5, 0.0689], ["C", 0.8333, 0.8333, 0.0689], ["C", 0.6667, 1.0, 0.0689], ["C", 0.8333, 0.3333, 0.0689], ["C", 0.0, 0.6667, 0.0689], ["C", 0.0, 0.1667, 0.0689], ["Si", 0.1667, 0.5, 0.1104], ["Si", 0.3333, 0.8333, 0.1104], ["Si", 0.1667, 1.0, 0.1104], ["Si", 0.3333, 0.3333, 0.1104], ["Si", 0.5, 0.6667, 0.1104], ["Si", 0.5, 0.1667, 0.1104], ["Si", 0.6667, 0.5, 0.1104], ["Si", 0.8333, 0.8333, 0.1104], ["Si", 0.6667, 1.0, 0.1104], ["Si", 0.8333, 0.3333, 0.1104], ["Si", 0.0, 0.6667, 0.1104], ["Si", 0.0, 0.1667, 0.1104], ["C", 0.1667, 0.6667, 0.1242], ["C", 0.3333, 0.0, 0.1242], ["C", 0.1667, 0.1667, 0.1242], ["C", 0.3333, 0.5, 0.1242], ["C", 0.5, 0.8333, 0.1242], ["C", 0.5, 0.3333, 0.1242], ["C", 0.6667, 0.6667, 0.1242], ["C", 0.8333, 0.0, 0.1242], ["C", 0.6667, 0.1667, 0.1242], ["C", 0.8333, 0.5, 0.1242], ["C", 0.0, 0.8333, 0.1242], ["C", 0.0, 0.3333, 0.1242], ["Si", 0.1667, 0.6667, 0.1656], ["Si", 0.3333, 0.0, 0.1656], ["Si", 0.1667, 0.1667, 0.1656], ["Si", 0.3333, 0.5, 0.1656], ["Si", 0.5, 0.8333, 0.1656], ["Si", 0.5, 0.3333, 0.1656], ["Si", 0.6667, 0.6667, 0.1656], ["Si", 0.8333, 0.0, 0.1656], ["Si", 0.6667, 0.1667, 0.1656], ["Si", 0.8333, 0.5, 0.1656], ["Si", 0.0, 0.8333, 0.1656], ["Si", 0.0, 0.3333, 0.1656], ["C", 1.0, 0.5, 0.1793], ["C", 0.1667, 0.8333, 0.1793], ["C", 0.0, 0.0, 0.1793], ["C", 0.1667, 0.3333, 0.1793], ["C", 0.3333, 0.6667, 0.1793], ["C", 0.3333, 0.1667, 0.1793], ["C", 0.5, 0.5, 0.1793], ["C", 0.6667, 0.8333, 0.1793], ["C", 0.5, 1.0, 0.1793], ["C", 0.6667, 0.3333, 0.1793], ["C", 0.8333, 0.6667, 0.1793], ["C", 0.8333, 0.1667, 0.1793], ["Si", 1.0, 0.5, 0.2208], ["Si", 0.1667, 0.8333, 0.2208], ["Si", 0.0, 0.0, 0.2208], ["Si", 0.1667, 0.3333, 0.2208], ["Si", 0.3333, 0.6667, 0.2208], ["Si", 0.3333, 0.1667, 0.2208], ["Si", 0.5, 0.5, 0.2208], ["Si", 0.6667, 0.8333, 0.2208], ["Si", 0.5, 1.0, 0.2208], ["Si", 0.6667, 0.3333, 0.2208], ["Si", 0.8333, 0.6667, 0.2208], ["Si", 0.8333, 0.1667, 0.2208], ["C", 0.1667, 0.6667, 0.2346], ["C", 0.3333, 0.0, 0.2346], ["C", 0.1667, 0.1667, 0.2346], ["C", 0.3333, 0.5, 0.2346], ["C", 0.5, 0.8333, 0.2346], ["C", 0.5, 0.3333, 0.2346], ["C", 0.6667, 0.6667, 0.2346], ["C", 0.8333, 0.0, 0.2346], ["C", 0.6667, 0.1667, 0.2346], ["C", 0.8333, 0.5, 0.2346], ["C", 0.0, 0.8333, 0.2346], ["C", 0.0, 0.3333, 0.2346], ["H", 0.1667, 0.6667, 0.2581], ["H", 0.3333, 0.0, 0.2581], ["H", 0.1667, 0.1667, 0.2581], ["H", 0.3333, 0.5, 0.2581], ["H", 0.5, 0.8333, 0.2581], ["H", 0.5, 0.3333, 0.2581], ["H", 0.6667, 0.6667, 0.2581], ["H", 0.8333, 0.0, 0.2581], ["H", 0.6667, 0.1667, 0.2581], ["H", 0.8333, 0.5, 0.2581], ["H", 0.0, 0.8333, 0.2581], ["H", 0.0, 0.3333, 0.2581], ["O", 0.7191, 0.3538, 0.7701], ["O", 0.0821, 0.7823, 0.7274], ["O", 0.6683, 0.8409, 0.6364], ["Zr", 0.163, 0.1601, 0.6644], ["O", 0.353, 0.3897, 0.6802], ["P", 0.1337, 0.5653, 0.6565], ["O", 0.7911, 0.0325, 0.921], ["O", 0.1646, 0.6729, 0.6801], ["O", 0.765, 0.6064, 0.8957], ["O", 0.2621, 0.3454, 0.8657], ["O", 0.9269, 0.3294, 0.72], ["O", 0.0716, 0.4166, 0.6713], ["Zr", 0.7007, 0.9965, 0.7862], ["O", 0.3408, 0.5041, 0.7659], ["O", 0.3243, 0.169, 0.6371], ["O", 0.3628, 0.5368, 0.8192], ["Zr", 0.193, 0.0762, 0.7918], ["Zr", 0.1968, 0.8812, 0.6852], ["O", 0.1097, 0.4144, 0.9214], ["O", 0.4998, 0.645, 0.6827], ["O", 0.1855, 0.8455, 0.9644], ["O", 0.0536, 0.1505, 0.8945], ["O", 0.0068, 0.03, 0.9628], ["O", 0.0486, 0.9678, 0.8275], ["O", 0.7911, 0.9453, 0.7532], ["O", 0.8625, 0.2177, 0.7842], ["O", 0.5902, 0.6465, 0.8624], ["O", 0.487, 0.0512, 0.8497], ["P", 0.7169, 0.7052, 0.8831], ["O", 0.5556, 0.3269, 0.9216], ["O", 0.488, 0.5233, 0.6334], ["O", 0.6466, 0.1611, 0.8074], ["O", 0.3771, 0.9203, 0.7136], ["O", 0.3247, 0.1398, 0.6968], ["P", 0.5136, 0.1612, 0.8249], ["O", 0.81, 0.6395, 0.6369], ["O", 0.9258, 0.4772, 0.9047], ["O", 0.1648, 0.3258, 0.9666], ["O", 0.6662, 0.8455, 0.9616], ["O", 0.8585, 0.4264, 0.8143], ["P", 0.4854, 0.515, 0.6664], ["O", 0.8147, 0.6493, 0.963], ["O", 0.076, 0.2237, 0.6987], ["O", 0.2765, 0.1227, 0.7511], ["O", 0.3576, 0.0625, 0.9184], ["O", 0.011, 0.5318, 0.6341], ["Zr", 0.4028, 0.5253, 0.7229], ["O", 0.8507, 0.8418, 0.8658], ["Zr", 0.3356, 0.8708, 0.9353], ["O", 0.4488, 0.3645, 0.7309], ["Zr", 0.3285, 0.4966, 0.9411], ["O", 0.8551, 0.5129, 0.6805], ["O", 0.681, 0.34, 0.9668], ["O", 0.8049, 0.9233, 0.8148], ["O", 0.486, 0.9903, 0.9656], ["O", 0.8248, 0.1596, 0.6375], ["O", 0.6331, 0.0845, 0.6987], ["P", 0.9681, 0.7826, 0.7463], ["O", 0.4888, 0.5015, 0.965], ["O", 0.5378, 0.4898, 0.7917], ["O", 0.0292, 0.9076, 0.7688], ["O", 0.969, 0.5101, 0.9636], ["P", 0.5283, 0.9176, 0.8475], ["O", 0.5194, 0.8647, 0.9199], ["O", 0.8585, 0.1922, 0.9652], ["O", 0.6945, 0.7754, 0.9118], ["O", 0.5955, 0.7095, 0.7361], ["O", 0.0723, 0.9551, 0.6826], ["P", 0.5255, 0.0374, 0.7234], ["O", 0.1837, 0.8483, 0.6389], ["P", 0.7554, 0.505, 0.658], ["O", 0.2726, 0.2889, 0.7982], ["O", 0.5668, 0.3156, 0.8315], ["P", 0.7885, 0.3028, 0.7925], ["P", 0.203, 0.196, 0.8802], ["O", 0.1393, 0.5238, 0.8717], ["Zr", 0.7387, 0.5254, 0.7971], ["O", 0.1712, 0.315, 0.6349], ["P", 0.0864, 0.5255, 0.9028], ["P", 0.6653, 0.8878, 0.9284], ["Zr", 0.3495, 0.5693, 0.8631], ["P", 0.3781, 0.4547, 0.794], ["O", 0.8705, 0.6444, 0.7641], ["O", 0.6836, 0.3671, 0.6374], ["O", 0.5301, 0.89, 0.8138], ["Zr", 0.6842, 0.0004, 0.6624], ["O", 0.3948, 0.7857, 0.8596], ["O", 0.7404, 0.9081, 0.6982], ["O", 0.2025, 0.4804, 0.7179], ["O", 0.3753, 0.0848, 0.8061], ["O", 0.8578, 0.7936, 0.7245], ["O", 0.004, 0.0246, 0.6356], ["P", 0.8858, 0.8625, 0.8316], ["Zr", 0.7896, 0.4882, 0.9362], ["O", 0.4031, 0.5769, 0.9042], ["O", 0.2747, 0.6172, 0.6373], ["P", 0.0581, 0.3559, 0.7048], ["O", 0.2981, 0.2684, 0.9204], ["O", 0.8399, 0.7082, 0.8214], ["Zr", 0.996, 0.1784, 0.9366], ["O", 0.5181, 0.1789, 0.7323], ["O", 0.3677, 0.1887, 0.9644], ["O", 0.6199, 0.498, 0.6748], ["O", 0.6681, 0.9732, 0.8622], ["P", 0.3858, 0.2021, 0.7266], ["O", 0.1832, 0.6802, 0.9148], ["P", 0.74, 0.8414, 0.727], ["O", 0.5736, 0.9997, 0.7522], ["O", 0.3323, 0.6668, 0.9643], ["O", 0.5181, 0.9945, 0.6388], ["P", 0.4045, 0.2148, 0.9305]]}, "structure_after_r2scan": {"lattice_angstrom": [[9.228, 5.328, 0.0], [-9.228, 5.328, 0.0], [0.0, 0.0, 45.617]], "sites_fractional": [["Si", 0.0024, 0.5016, 0.5983], ["Si", 0.1705, 0.8368, 0.6025], ["Si", 0.9993, 0.0025, 0.6009], ["Si", 0.1668, 0.3257, 0.6002], ["Si", 0.3231, 0.6571, 0.6007], ["Si", 0.3308, 0.1639, 0.6013], ["Si", 0.4969, 0.5006, 0.5976], ["Si", 0.6665, 0.8328, 0.601], ["Si", 0.5001, 0.9972, 0.6032], ["Si", 0.6681, 0.3368, 0.6007], ["Si", 0.8329, 0.6641, 0.6003], ["Si", 0.8334, 0.1655, 0.6014], ["C", 0.1665, 0.6689, 0.5863], ["C", 0.3365, 0.0003, 0.5878], ["C", 0.1668, 0.1628, 0.5854], ["C", 0.3299, 0.4974, 0.5859], ["C", 0.4949, 0.8275, 0.5886], ["C", 0.4998, 0.3334, 0.5875], ["C", 0.6676, 0.6666, 0.5869], ["C", 0.8313, 0.9994, 0.5866], ["C", 0.6657, 0.1673, 0.5885], ["C", 0.8342, 0.4994, 0.5864], ["C", 0.9997, 0.8324, 0.5886], ["C", 0.0002, 0.3322, 0.5874], ["Si", 0.1673, 0.6679, 0.5453], ["Si", 0.334, 0.9999, 0.5463], ["Si", 0.1666, 0.1657, 0.5452], ["Si", 0.3322, 0.4995, 0.5451], ["Si", 0.4984, 0.8321, 0.5464], ["Si", 0.4995, 0.3325, 0.5457], ["Si", 0.6674, 0.6675, 0.5454], ["Si", 0.8331, 0.0001, 0.5457], ["Si", 0.666, 0.1665, 0.5463], ["Si", 0.8334, 0.4998, 0.5452], ["Si", 0.0003, 0.8334, 0.5463], ["Si", 0.9998, 0.3323, 0.5458], ["C", 0.1667, 0.5, 0.5319], ["C", 0.3333, 0.8333, 0.5319], ["C", 0.1667, 1.0, 0.5319], ["C", 0.3333, 0.3333, 0.5319], ["C", 0.5, 0.6667, 0.5319], ["C", 0.5, 0.1667, 0.5319], ["C", 0.6667, 0.5, 0.5319], ["C", 0.8333, 0.8333, 0.5319], ["C", 0.6667, 1.0, 0.5319], ["C", 0.8333, 0.3333, 0.5319], ["C", 0.0, 0.6667, 0.5319], ["C", 0.0, 0.1667, 0.5319], ["Si", 0.1667, 0.5, 0.4904], ["Si", 0.3333, 0.8333, 0.4904], ["Si", 0.1667, 1.0, 0.4904], ["Si", 0.3333, 0.3333, 0.4904], ["Si", 0.5, 0.6667, 0.4904], ["Si", 0.5, 0.1667, 0.4904], ["Si", 0.6667, 0.5, 0.4904], ["Si", 0.8333, 0.8333, 0.4904], ["Si", 0.6667, 1.0, 0.4904], ["Si", 0.8333, 0.3333, 0.4904], ["Si", 0.0, 0.6667, 0.4904], ["Si", 0.0, 0.1667, 0.4904], ["C", 0.1667, 0.6667, 0.4765], ["C", 0.3333, 0.0, 0.4765], ["C", 0.1667, 0.1667, 0.4765], ["C", 0.3333, 0.5, 0.4765], ["C", 0.5, 0.8333, 0.4765], ["C", 0.5, 0.3333, 0.4765], ["C", 0.6667, 0.6667, 0.4765], ["C", 0.8333, 0.0, 0.4765], ["C", 0.6667, 0.1667, 0.4765], ["C", 0.8333, 0.5, 0.4765], ["C", 0.0, 0.8333, 0.4765], ["C", 0.0, 0.3333, 0.4765], ["Si", 0.1667, 0.6667, 0.4351], ["Si", 0.3333, 0.0, 0.4351], ["Si", 0.1667, 0.1667, 0.4351], ["Si", 0.3333, 0.5, 0.4351], ["Si", 0.5, 0.8333, 0.4351], ["Si", 0.5, 0.3333, 0.4351], ["Si", 0.6667, 0.6667, 0.4351], ["Si", 0.8333, 0.0, 0.4351], ["Si", 0.6667, 0.1667, 0.4351], ["Si", 0.8333, 0.5, 0.4351], ["Si", 0.0, 0.8333, 0.4351], ["Si", 0.0, 0.3333, 0.4351], ["C", 1.0, 0.5, 0.4215], ["C", 0.1667, 0.8333, 0.4215], ["C", 0.0, 0.0, 0.4215], ["C", 0.1667, 0.3333, 0.4215], ["C", 0.3333, 0.6667, 0.4215], ["C", 0.3333, 0.1667, 0.4215], ["C", 0.5, 0.5, 0.4215], ["C", 0.6667, 0.8333, 0.4215], ["C", 0.5, 1.0, 0.4215], ["C", 0.6667, 0.3333, 0.4215], ["C", 0.8333, 0.6667, 0.4215], ["C", 0.8333, 0.1667, 0.4215], ["Si", 1.0, 0.5, 0.38], ["Si", 0.1667, 0.8333, 0.38], ["Si", 0.0, 0.0, 0.38], ["Si", 0.1667, 0.3333, 0.38], ["Si", 0.3333, 0.6667, 0.38], ["Si", 0.3333, 0.1667, 0.38], ["Si", 0.5, 0.5, 0.38], ["Si", 0.6667, 0.8333, 0.38], ["Si", 0.5, 1.0, 0.38], ["Si", 0.6667, 0.3333, 0.38], ["Si", 0.8333, 0.6667, 0.38], ["Si", 0.8333, 0.1667, 0.38], ["C", 0.1667, 0.6667, 0.3661], ["C", 0.3333, 0.0, 0.3661], ["C", 0.1667, 0.1667, 0.3661], ["C", 0.3333, 0.5, 0.3661], ["C", 0.5, 0.8333, 0.3661], ["C", 0.5, 0.3333, 0.3661], ["C", 0.6667, 0.6667, 0.3661], ["C", 0.8333, 0.0, 0.3661], ["C", 0.6667, 0.1667, 0.3661], ["C", 0.8333, 0.5, 0.3661], ["C", 0.0, 0.8333, 0.3661], ["C", 0.0, 0.3333, 0.3661], ["H", 0.1667, 0.6667, 0.3427], ["H", 0.3333, 0.0, 0.3427], ["H", 0.1667, 0.1667, 0.3427], ["H", 0.3333, 0.5, 0.3427], ["H", 0.5, 0.8333, 0.3427], ["H", 0.5, 0.3333, 0.3427], ["H", 0.6667, 0.6667, 0.3427], ["H", 0.8333, 0.0, 0.3427], ["H", 0.6667, 0.1667, 0.3427], ["H", 0.8333, 0.5, 0.3427], ["H", 0.0, 0.8333, 0.3427], ["H", 0.0, 0.3333, 0.3427], ["Si", 0.9965, 0.5012, 0.9991], ["Si", 0.1678, 0.8331, 0.9994], ["Si", 0.0008, 0.0025, 0.9991], ["Si", 0.1654, 0.3323, 0.0019], ["Si", 0.3325, 0.6686, 0.0025], ["Si", 0.339, 0.1685, 0.9994], ["Si", 0.4976, 0.5011, 0.9995], ["Si", 0.6677, 0.8342, 0.9998], ["Si", 0.5007, 0.9988, 0.0005], ["Si", 0.6702, 0.3352, 0.0007], ["Si", 0.8319, 0.6635, 0.9987], ["Si", 0.8343, 0.1705, 0.0016], ["C", 0.1646, 0.6668, 0.014], ["C", 0.3341, 0.0011, 0.0134], ["C", 0.1699, 0.1661, 0.0131], ["C", 0.332, 0.5002, 0.0145], ["C", 0.5025, 0.8338, 0.0143], ["C", 0.5013, 0.3354, 0.013], ["C", 0.6667, 0.6673, 0.0126], ["C", 0.8335, 0.0007, 0.0134], ["C", 0.6658, 0.1662, 0.014], ["C", 0.8334, 0.5015, 0.0147], ["C", 0.9995, 0.8338, 0.0117], ["C", 0.0009, 0.3363, 0.0144], ["Si", 0.1654, 0.6662, 0.0552], ["Si", 0.3333, 0.0003, 0.055], ["Si", 0.1675, 0.166, 0.055], ["Si", 0.3329, 0.4999, 0.0556], ["Si", 0.501, 0.8336, 0.0555], ["Si", 0.5001, 0.3337, 0.0549], ["Si", 0.6667, 0.6665, 0.0547], ["Si", 0.8331, 0.9996, 0.0551], ["Si", 0.6663, 0.1664, 0.0553], ["Si", 0.8336, 0.5005, 0.0553], ["Si", 0.9998, 0.8332, 0.0543], ["Si", 0.0002, 0.3346, 0.0554], ["C", 0.1667, 0.5, 0.0689], ["C", 0.3333, 0.8333, 0.0689], ["C", 0.1667, 1.0, 0.0689], ["C", 0.3333, 0.3333, 0.0689], ["C", 0.5, 0.6667, 0.0689], ["C", 0.5, 0.1667, 0.0689], ["C", 0.6667, 0.5, 0.0689], ["C", 0.8333, 0.8333, 0.0689], ["C", 0.6667, 1.0, 0.0689], ["C", 0.8333, 0.3333, 0.0689], ["C", 0.0, 0.6667, 0.0689], ["C", 0.0, 0.1667, 0.0689], ["Si", 0.1667, 0.5, 0.1104], ["Si", 0.3333, 0.8333, 0.1104], ["Si", 0.1667, 1.0, 0.1104], ["Si", 0.3333, 0.3333, 0.1104], ["Si", 0.5, 0.6667, 0.1104], ["Si", 0.5, 0.1667, 0.1104], ["Si", 0.6667, 0.5, 0.1104], ["Si", 0.8333, 0.8333, 0.1104], ["Si", 0.6667, 1.0, 0.1104], ["Si", 0.8333, 0.3333, 0.1104], ["Si", 0.0, 0.6667, 0.1104], ["Si", 0.0, 0.1667, 0.1104], ["C", 0.1667, 0.6667, 0.1242], ["C", 0.3333, 0.0, 0.1242], ["C", 0.1667, 0.1667, 0.1242], ["C", 0.3333, 0.5, 0.1242], ["C", 0.5, 0.8333, 0.1242], ["C", 0.5, 0.3333, 0.1242], ["C", 0.6667, 0.6667, 0.1242], ["C", 0.8333, 0.0, 0.1242], ["C", 0.6667, 0.1667, 0.1242], ["C", 0.8333, 0.5, 0.1242], ["C", 0.0, 0.8333, 0.1242], ["C", 0.0, 0.3333, 0.1242], ["Si", 0.1667, 0.6667, 0.1656], ["Si", 0.3333, 0.0, 0.1656], ["Si", 0.1667, 0.1667, 0.1656], ["Si", 0.3333, 0.5, 0.1656], ["Si", 0.5, 0.8333, 0.1656], ["Si", 0.5, 0.3333, 0.1656], ["Si", 0.6667, 0.6667, 0.1656], ["Si", 0.8333, 0.0, 0.1656], ["Si", 0.6667, 0.1667, 0.1656], ["Si", 0.8333, 0.5, 0.1656], ["Si", 0.0, 0.8333, 0.1656], ["Si", 0.0, 0.3333, 0.1656], ["C", 1.0, 0.5, 0.1793], ["C", 0.1667, 0.8333, 0.1793], ["C", 0.0, 0.0, 0.1793], ["C", 0.1667, 0.3333, 0.1793], ["C", 0.3333, 0.6667, 0.1793], ["C", 0.3333, 0.1667, 0.1793], ["C", 0.5, 0.5, 0.1793], ["C", 0.6667, 0.8333, 0.1793], ["C", 0.5, 1.0, 0.1793], ["C", 0.6667, 0.3333, 0.1793], ["C", 0.8333, 0.6667, 0.1793], ["C", 0.8333, 0.1667, 0.1793], ["Si", 1.0, 0.5, 0.2208], ["Si", 0.1667, 0.8333, 0.2208], ["Si", 0.0, 0.0, 0.2208], ["Si", 0.1667, 0.3333, 0.2208], ["Si", 0.3333, 0.6667, 0.2208], ["Si", 0.3333, 0.1667, 0.2208], ["Si", 0.5, 0.5, 0.2208], ["Si", 0.6667, 0.8333, 0.2208], ["Si", 0.5, 1.0, 0.2208], ["Si", 0.6667, 0.3333, 0.2208], ["Si", 0.8333, 0.6667, 0.2208], ["Si", 0.8333, 0.1667, 0.2208], ["C", 0.1667, 0.6667, 0.2346], ["C", 0.3333, 0.0, 0.2346], ["C", 0.1667, 0.1667, 0.2346], ["C", 0.3333, 0.5, 0.2346], ["C", 0.5, 0.8333, 0.2346], ["C", 0.5, 0.3333, 0.2346], ["C", 0.6667, 0.6667, 0.2346], ["C", 0.8333, 0.0, 0.2346], ["C", 0.6667, 0.1667, 0.2346], ["C", 0.8333, 0.5, 0.2346], ["C", 0.0, 0.8333, 0.2346], ["C", 0.0, 0.3333, 0.2346], ["H", 0.1667, 0.6667, 0.2581], ["H", 0.3333, 0.0, 0.2581], ["H", 0.1667, 0.1667, 0.2581], ["H", 0.3333, 0.5, 0.2581], ["H", 0.5, 0.8333, 0.2581], ["H", 0.5, 0.3333, 0.2581], ["H", 0.6667, 0.6667, 0.2581], ["H", 0.8333, 0.0, 0.2581], ["H", 0.6667, 0.1667, 0.2581], ["H", 0.8333, 0.5, 0.2581], ["H", 0.0, 0.8333, 0.2581], ["H", 0.0, 0.3333, 0.2581], ["O", 0.73, 0.3296, 0.7707], ["O", 0.1069, 0.7855, 0.7255], ["O", 0.6692, 0.839, 0.6366], ["Zr", 0.1667, 0.1564, 0.663], ["O", 0.3663, 0.3816, 0.6809], ["P", 0.1388, 0.5608, 0.6567], ["O", 0.77, 0.0166, 0.9215], ["O", 0.1662, 0.6693, 0.6799], ["O", 0.7842, 0.5951, 0.8976], ["O", 0.2573, 0.2776, 0.8615], ["O", 0.9444, 0.3284, 0.7223], ["O", 0.0857, 0.4164, 0.673], ["Zr", 0.7042, 0.9701, 0.7862], ["O", 0.3725, 0.5024, 0.7678], ["O", 0.3256, 0.1622, 0.6367], ["O", 0.3818, 0.5039, 0.8216], ["Zr", 0.1971, 0.056, 0.7895], ["Zr", 0.219, 0.885, 0.6819], ["O", 0.1, 0.3617, 0.9156], ["O", 0.4951, 0.6377, 0.683], ["O", 0.1842, 0.8315, 0.9637], ["O", 0.0269, 0.1012, 0.8926], ["O", 0.001, 0.0236, 0.9632], ["O", 0.0604, 0.9569, 0.828], ["O", 0.8015, 0.927, 0.7537], ["O", 0.8587, 0.1902, 0.7893], ["O", 0.6043, 0.6313, 0.8658], ["O", 0.4633, 0.9953, 0.8481], ["P", 0.7377, 0.694, 0.8846], ["O", 0.5388, 0.3063, 0.9192], ["O", 0.4889, 0.5168, 0.6336], ["O", 0.6339, 0.1335, 0.809], ["O", 0.3955, 0.9029, 0.7116], ["O", 0.3512, 0.1314, 0.6957], ["P", 0.4914, 0.1173, 0.8254], ["O", 0.8195, 0.6389, 0.6368], ["O", 0.9436, 0.4679, 0.903], ["O", 0.1632, 0.3274, 0.9655], ["O", 0.6734, 0.8338, 0.9626], ["O", 0.844, 0.3987, 0.8174], ["P", 0.4913, 0.5129, 0.6663], ["O", 0.8247, 0.6464, 0.9629], ["O", 0.0883, 0.2205, 0.6994], ["O", 0.2679, 0.1015, 0.7483], ["O", 0.3642, 0.032, 0.9182], ["O", 0.0138, 0.5205, 0.6346], ["Zr", 0.416, 0.5113, 0.723], ["O", 0.8656, 0.82, 0.8657], ["Zr", 0.3384, 0.844, 0.938], ["O", 0.4562, 0.3454, 0.7322], ["Zr", 0.3162, 0.5042, 0.9416], ["O", 0.8569, 0.5048, 0.6804], ["O", 0.6826, 0.3391, 0.9654], ["O", 0.8083, 0.8924, 0.8148], ["O", 0.4909, 0.9802, 0.965], ["O", 0.8246, 0.1559, 0.6375], ["O", 0.6512, 0.0867, 0.7008], ["P", 0.9858, 0.7743, 0.7432], ["O", 0.4755, 0.5015, 0.9641], ["O", 0.5618, 0.4697, 0.7932], ["O", 0.032, 0.8835, 0.7688], ["O", 0.9796, 0.5022, 0.9635], ["P", 0.5339, 0.8896, 0.8465], ["O", 0.5088, 0.8055, 0.921], ["O", 0.8484, 0.1845, 0.9661], ["O", 0.722, 0.7711, 0.913], ["O", 0.6158, 0.6901, 0.7355], ["O", 0.0913, 0.9555, 0.6819], ["P", 0.5358, 0.0213, 0.7241], ["O", 0.1895, 0.8433, 0.6376], ["P", 0.7614, 0.5043, 0.6578], ["O", 0.2952, 0.2711, 0.7959], ["O", 0.5206, 0.2563, 0.8373], ["P", 0.7801, 0.2729, 0.7958], ["P", 0.1829, 0.1967, 0.8875], ["O", 0.1512, 0.4943, 0.8687], ["Zr", 0.7678, 0.5194, 0.7924], ["O", 0.1751, 0.3132, 0.6348], ["P", 0.0938, 0.4905, 0.8994], ["P", 0.6647, 0.8623, 0.9295], ["Zr", 0.3737, 0.5501, 0.8633], ["P", 0.4022, 0.4357, 0.7939], ["O", 0.8876, 0.6263, 0.7585], ["O", 0.6825, 0.367, 0.6373], ["O", 0.5311, 0.8518, 0.8136], ["Zr", 0.6844, 0.9978, 0.6619], ["O", 0.413, 0.7538, 0.8617], ["O", 0.7444, 0.8984, 0.6985], ["O", 0.2188, 0.4746, 0.7197], ["O", 0.3658, 0.0401, 0.8033], ["O", 0.8784, 0.7925, 0.7222], ["O", 0.0042, 0.0218, 0.6357], ["P", 0.9001, 0.8428, 0.8307], ["Zr", 0.8123, 0.4893, 0.9376], ["O", 0.3833, 0.4903, 0.9033], ["O", 0.2786, 0.6148, 0.6372], ["P", 0.0723, 0.353, 0.706], ["O", 0.2644, 0.1948, 0.9149], ["O", 0.865, 0.6917, 0.8205], ["Zr", 0.9712, 0.1587, 0.939], ["O", 0.514, 0.1497, 0.7367], ["O", 0.3564, 0.1739, 0.9621], ["O", 0.6321, 0.5092, 0.675], ["O", 0.6767, 0.9616, 0.8605], ["P", 0.3934, 0.1841, 0.7265], ["O", 0.2111, 0.6268, 0.9162], ["P", 0.7526, 0.8293, 0.7261], ["O", 0.5812, 0.9757, 0.7526], ["O", 0.3334, 0.6737, 0.9665], ["O", 0.5184, 0.9929, 0.6391], ["P", 0.4036, 0.1819, 0.9296]]}, "definitions": "The barrier for holes is the channel's valence edge less the insulator's, and that for electrons is the insulator's conduction edge less the channel's. By our own rule, the glass's valence edge passes over one filled level for every 20 anions, which in oxides usually puts it 0.2 to 0.7 eV under the highest, and with nitrogen can put it further. Its conduction edge passes over up to as many empty levels that are spread over fewer than ten atoms.", "run_times": ["r²SCAN and HSE06 on the channel's crystal (8 atoms): 8 s on 16 vCPUs (Intel Xeon).", "melt, quench and vibrations of the glass with PET-MAD, 6 runs (99 atoms): 1,820 to 2,513 s each on 4 vCPUs (AMD EPYC).", "r²SCAN relaxation of the glass in the DFT code, 6 runs (99 atoms): 142 to 941 s each on 16 vCPUs (AMD EPYC, Intel Xeon).", "levels of the glass in the DFT code, once with HSE06 and twice with dielectric-dependent PBE0, 6 runs (99 atoms): 174 to 318 s each on 16 vCPUs (AMD EPYC).", "melt and quench of the insulator on the channel with PET-MAD, 10 runs (279 atoms): 937 to 1,573 s each on 16 vCPUs (AMD EPYC, Intel Xeon).", "r²SCAN relaxation of the stack in the DFT code, 10 runs (375 atoms): 216 to 715 s each on 16 vCPUs (Intel Xeon)."]}